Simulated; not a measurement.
{"formula": "CaCo2F6", "space_group": "P-31m", "property": "electronic permittivity and Born charges", "method": {"name": "HSE06 perturbation theory, with the ions held, on the structure from r²SCAN+U (U = 2.3 eV on Co), in its magnetic order", "program": "dft", "known_error": "In our tests of HSE06 on 15 magnetic insulators, beside four in which it gave no value or didn't finish, the electronic permittivity was typically 6% from the measured one, and no crystal's mean error was much over 10%, except in two compounds of Eu, whose values were 20 and 51% too high."}, "notes": ["The indices and the reflectance, at normal incidence, hold well below the gap and above the vibrations, and the polarisability is by Clausius and Mossotti's relation. A single permittivity is a mean over directions, and the single index and the reflectance follow from the mean electronic permittivity. The principal indices are listed lowest first, and the birefringence is their spread.", "Tensors have x along a and y in the plane of a and b, and a Born tensor is that of the atom at its site's listed position, with a row for each direction of the field.", "The structure's stability wasn't tested in HSE06.", "The remaining notes are on the crystal's structure and ground state.", "In our tests on five chlorides and bromides, the gap in r²SCAN with a U was up to 1.5 eV too narrow. We have tested no fluoride, whose gap may be several eV too narrow.", "r²SCAN+U can choose the wrong magnetic order, or give one to a crystal that really has none."], "caution": "The crystal's structure or ground state is in some doubt; see the notes after the results.", "structure": {"cell": {"a": 5.313, "c": 4.817}, "sites": [["Ca", "1a", 0, 0, 0], ["Co", "2d", "1/3", "2/3", 0.5], ["F", "6k", 0.3475, 0, 0.2757]], "relaxed_in": "r²SCAN+U (U = 2.3 eV on Co)", "starting_structure": "a calculated one from the Alexandria database"}, "values": {"electronic_permittivity": 2.19, "refractive_index": 1.48, "principal_refractive_indices": [1.452, 1.496, 1.496], "birefringence": 0.044, "reflectance_below_the_gap": 0.038, "electronic_polarisability_Å3_per_formula_unit": 8.01, "electronic_permittivity_tensor": [[2.24, 0, 0], [0, 2.24, 0], [0, 0, 2.11]], "born_charges_e": [{"site": "Ca", "mean": 2.44, "tensor": [[2.36, 0, 0], [0, 2.36, 0], [0, 0, 2.59]]}, {"site": "Co", "mean": 2.12, "tensor": [[2.26, 0, 0], [0, 2.26, 0], [0, 0, 1.84]]}, {"site": "F", "mean": -1.11, "tensor": [[-1.04, 0, -0.34], [0, -1.26, 0], [-0.38, 0, -1.04]]}]}, "ground_state": {"method": "r²SCAN+U", "program": "dft", "energy_above_hull_meV_per_atom": 26, "magnetic_order": "ferromagnetic", "kind_of_order_is_decided_in_this_method": false}, "notes_on_the_results": {"notes": ["The remaining notes are on the crystal's structure and ground state.", "The magnetic order is undecided, since the lowest states are too close to rank with confidence.", "The gap depends on the order: in r²SCAN+U and on the same k-points, another state, with opposed spins and no net moment, has a gap that is 0.05 eV wider."]}, "run_times": {"this_property": ["HSE06 single point (9 atoms, 3×3×3 k-mesh, spin-polarised): 22 s on 16 vCPUs (AMD EPYC).", "HSE06 DFPT permittivity and Born charges with their ground state (9 atoms, 3×3×3 k-mesh, further k-points of its own for the field's response, spin-polarised): 81 s on 16 vCPUs (AMD EPYC).", "Together these used 27 vCPU-minutes."]}}